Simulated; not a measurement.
{"formula": "Y2VRu3", "space_group": "P6_3/mmc", "property": "relaxed structure and formation energy", "method": {"name": "r²SCAN", "program": "dft", "known_error": "On alloys and other crystals with few anions or none in our tests, it missed measured formation enthalpies by 0.05 eV per atom and volumes by 1.5% on average. Its competing phases and elements may have used any of our builds. Put on one zero, their energies agreed within 0.13 meV per atom in nine of ten, but about one magnetic run in fifty ended in another state."}, "notes": ["A learned potential took the relaxation's first steps, and DFT finished it. No distortion of lower symmetry was looked for, except any that an order of spins or orbitals brings, so the crystal may be unstable against one.", "The hull is built from a list of measured and predicted phases of these elements, in the same method. Most of those were relaxed by a learned potential and then loosely by DFT, which in a few left the potential's cell as it was.", "In our tests the cohesive energies of 22 transition metals missed by 0.4 eV per atom on average, and a compound carries its elements' errors in proportion.", "The states at the Fermi level are averaged over about 0.1 eV.", "The formation energy is relative to hcp Y (ferromagnetic in r²SCAN, unlike the real metal; the moments lower that metal by about 40 meV per Y atom), bcc V and hcp Ru.", "Our list of phases has no other structure of this formula, so none was compared."], "values": {"formation_energy_eV_per_atom": -0.346, "energy_above_hull_meV_per_atom": 0, "cohesive_energy_eV_per_atom": 5.65, "band_gap_eV": 0.0, "states_at_fermi_level_per_eV_per_atom": 0.64, "unenhanced_sommerfeld_coefficient_mJ_per_K2_per_mol_of_atoms": 1.51, "density_g_per_cm3": 8.39, "volume_Å3_per_atom": 17.55, "magnetic_order": "none", "dimensions_of_bonding": 3, "is_polar": false, "nearest_neighbours_Å": {"V–Ru": 2.51, "Y–Ru": 2.87}, "neighbours": {"Y": "9 Ru (3 at 2.87 and 6 at 3.18 Å), 4 Y (1 at 2.95 and 3 at 3.37 Å) and 3 V at 3.28 Å", "V": "6 Ru at 2.51 Å and 6 Y at 3.28 Å [icosahedron]", "Ru": "2 V at 2.51 Å (100° apart), 4 Ru (2 at 2.80 and 2 at 2.83 Å) and 6 Y (2 at 2.87 and 4 at 3.18 Å) [icosahedron]"}, "shortest_distances_of_other_pairs_Å": {"V–V": 3.84}, "lowest_mixture_of_other_formulas": [{"formula": "YRu2", "space_group": "P6_3/mmc", "share_of_atoms": 0.438, "formation_energy_eV_per_atom": -0.314, "structure_is_from": "the Materials Project"}, {"formula": "Y3Ru2", "space_group": "I4/mmm", "share_of_atoms": 0.312, "formation_energy_eV_per_atom": -0.331, "structure_is_by_analogy": true}, {"formula": "V2Ru", "space_group": "I4/mmm", "share_of_atoms": 0.25, "formation_energy_eV_per_atom": -0.374, "structure_is_from": "OQMD"}], "energy_above_that_mixture_meV_per_atom": -12}, "structure": {"cell": {"a": 5.624, "c": 7.687}, "sites": [["Y", "4f", "1/3", "2/3", 0.0578], ["V", "2a", 0, 0, 0], ["Ru", "6h", 0.8342, 0.6684, 0.25]], "relaxed_in": "r²SCAN", "before_relaxation": {"source": "a guess, made by putting other elements into another crystal's structure, and relaxing or resizing it with learned potentials", "space_group": "P6_3/mmc", "cell": {"a": 5.53, "c": 7.967}, "sites": [["Y", "4f", "1/3", "2/3", 0.0594], ["V", "2a", 0, 0, 0], ["Ru", "6h", 0.8324, 0.6648, 0.25]]}}, "notes_on_the_results": {"notes": ["The relaxed crystal is itself among the listed phases, one built by analogy with a form of Y₂NpRu₃.", "Weak moments appear on a coarse mesh of k-points, but not on the finest."]}, "run_times": {"relaxation_and_ground_state": ["The learned potential PET-OMat, first guess at the structure, which DFT may not use (12 atoms): 14 s on 4 vCPUs (AMD EPYC).", "r²SCAN single point (12 atoms, 48 k-points, spin-polarised): 37 s on 4 vCPUs (AMD EPYC).", "r²SCAN relaxation, 2 runs (12 atoms, 245 k-points, spin-polarised, 8 steps): 30 to 31 s each on 16 vCPUs (AMD EPYC).", "r²SCAN single point, 7 runs (12 atoms): from 7 s (245 k-points, light settings) to 31 s (245 k-points, spin-polarised, light settings) on 4 vCPUs (AMD EPYC), summing to 2.2 min.", "r²SCAN single point, 7 runs (spin-polarised): from 12 s (12 atoms, 245 k-points, light settings) to 34 s (24 atoms, 120 k-points, light settings) on 16 vCPUs (AMD EPYC), summing to 2.6 min.", "r²SCAN single point with band energies (12 atoms, 245 k-points, bands at 109 k-points): 10 s on 16 vCPUs (AMD EPYC).", "Together these used 72 vCPU-minutes."]}}